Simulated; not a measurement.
{"formula": "Ba2ZrTiO6", "space_group": "Fm-3m", "property": "core-level binding energy in X-ray photoemission", "of": {"line": "Ba 3d5/2"}, "method": {"name": "HSE06 without the valence electrons' spin–orbit coupling, with a core electron taken out of one atom in a supercell of 80 atoms, and the valence electrons relaxed (ΔSCF)", "program": "dft", "known_error": "In our tests without moments, this calculation in HSE06 put 15 measured lines of elements past Ti too low by 0.4 to 2.8 eV, and in our runs it put the 3d lines of Ba and Cs about 5 eV below estimates that add r²SCAN's shift to the metal's measured line, so only differences between one element's crystals should be set against measurements."}, "notes": ["The hole leaves the supercell charged. The DFT code adds 0.39 eV for its periodic images, with the electrons' permittivity of 5.1 that it gives in r²SCAN.", "Counted from the valence band's top, an energy tells as much of that top as of the atom's charge, and a spectrum that is counted from the Fermi level would lie higher.", "The energies are the calculation's own, with no measured line to set their scale. In the supercell, the DFT code's search for a lower state of the electrons was off. Satellites, vibrations and surfaces are left out.", "The remaining notes are on the crystal's structure and ground state.", "The gap in r²SCAN is typically 20 to 30% too narrow, by our tests."], "values": {"binding_energy_from_the_valence_band_top_eV": 772.82, "counted_from": "the valence band's top"}, "structure": {"cell": {"a": 8.191}, "sites": [["Ba", "8c", 0.25, 0.25, 0.25], ["Zr", "4a", 0, 0, 0], ["Ti", "4b", 0.5, 0.5, 0.5], ["O", "24e", 0.2573, 0, 0]], "relaxed_in": "r²SCAN", "starting_structure": "a calculated one from the Open Quantum Materials Database"}, "ground_state": {"method": "r²SCAN", "program": "dft", "energy_above_hull_meV_per_atom": 1, "magnetic_order": "none"}, "notes_on_the_results": {"notes": ["The same calculation in plain r²SCAN gives 776.44 eV. Part of that difference is the core's own, and alike in all of the element's crystals."]}, "run_times": {"this_property": ["HSE06 single point (10 atoms, 32 k-points): 8 s on 16 vCPUs (AMD EPYC).", "r²SCAN DFPT permittivity and Born charges with their ground state (10 atoms, 5×5×5 k-mesh, further k-points of its own for the field's response): 14 s on 4 vCPUs (AMD EPYC).", "pydefect, image-charge correction: 2 s on 4 vCPUs (Intel Xeon).", "HSE06 ΔSCF core-level binding energy from a ground state and a spin-polarised core-hole run (80 atoms, 4 k-points): 15 min on 16 vCPUs (AMD EPYC).", "r²SCAN single point (10 atoms, 32 k-points): 5 s on 4 vCPUs (AMD EPYC).", "r²SCAN ΔSCF core-level binding energy from a ground state and a spin-polarised core-hole run (80 atoms, 4 k-points): 35 s on 16 vCPUs (AMD EPYC).", "Together these used 4.3 vCPU-hours."]}}